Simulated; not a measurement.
{"formula": "KBiP2S6", "space_group": "P2_1", "property": "relaxed structure and formation energy", "method": {"name": "r²SCAN", "program": "dft", "known_error": "On compounds other than oxides and halides in our tests, it missed measured formation enthalpies by 0.06 eV per atom and volumes by 1.6% on average. Its competing phases and elements may have used any of our builds. Put on one zero, their energies agreed within 0.13 meV per atom in nine of ten, but about one magnetic run in fifty ended in another state."}, "notes": ["A learned potential took the relaxation's first steps, and DFT finished it. No distortion of lower symmetry was looked for, except any that an order of spins or orbitals brings, so the crystal may be unstable against one.", "The values with spin–orbit coupling rest on a further run, with no atom moved. All the others leave it out. In our tests on four compounds of Pb, formation energies lay 0.12 eV per atom below measured enthalpies on average without the coupling, and 0.03 below with it.", "The hull is built from a list of measured and predicted phases of these elements, in the same method. Most of those were relaxed by a learned potential and then loosely by DFT, which in a few left the potential's cell as it was.", "Without spin–orbit coupling, which lowers free atoms of Tl, Pb, Bi and Po, the cohesive energy is too high.", "A label such as P1 counts that element's sites, in the structure's order.", "The formation energy is relative to bcc K, rhombohedral Bi, black P (measured enthalpies usually start from red P or else from white P, which lies higher) and orthorhombic S₈.", "Our list of phases has no other structure of this formula, so none was compared.", "Without spin–orbit coupling, the gap in r²SCAN of a compound of Pb, Bi or Po can be far wider than the real one, as it is in PbTe and Bi₂Te₃.", "With spin–orbit coupling a gap in r²SCAN is usually too narrow, so it needn't be nearer the real one than the gap without."], "values": {"formation_energy_eV_per_atom": -0.627, "energy_above_hull_meV_per_atom": 0, "cohesive_energy_eV_per_atom": 3.39, "band_gap_eV": 2.53, "gap_is_direct": false, "least_direct_gap_eV": 2.59, "density_g_per_cm3": 3.33, "volume_Å3_per_atom": 25.09, "magnetic_order": "none", "formation_energy_with_spin_orbit_eV_per_atom": -0.593, "band_gap_with_spin_orbit_eV": 1.83, "least_direct_gap_with_spin_orbit_eV": 1.95, "dimensions_of_bonding": 3, "is_polar": true, "nearest_neighbours_Å": {"P–S": 1.97, "Bi–S": 2.73, "K–S": 3.24}, "neighbours": {"K": "9 S at 3.24 to 3.64 Å", "Bi": "7 S at 2.73 to 3.24 Å [1 more S at 3.47 Å]", "P1 and P2": "3 S at 1.97 to 2.07 Å and 1 P at 2.24 Å", "S1 and S2": "1 P at 2.00 to 2.03 Å, 1 Bi at 2.85 to 3.09 Å and 2 K at 3.28 to 3.45 Å", "S3": "1 P at 2.07 Å and 2 Bi at 2.73 and 3.24 Å", "S4": "1 P at 1.97 Å and 3 K (1 at 3.24, 1 at 3.34 and 1 at 3.55 Å)", "S5": "1 P at 2.05 Å, 2 Bi at 2.88 and 3.24 Å and 1 K at 3.56 Å", "S6": "1 P at 2.06 Å, 1 Bi at 2.74 Å (P–S–Bi 86°) and 1 K at 3.64 Å"}, "shortest_distances_of_other_pairs_Å": {"Bi–P": 3.31, "K–P": 3.82}, "lowest_mixture_of_other_formulas": [{"formula": "K3Bi3P4S16", "space_group": "C2/c", "share_of_atoms": 0.743, "formation_energy_eV_per_atom": -0.673, "structure_is_by_analogy": true}, {"formula": "KBiP2S7", "space_group": "P2_1/c", "share_of_atoms": 0.157, "formation_energy_eV_per_atom": -0.59, "structure_is_from": "the Materials Project"}, {"formula": "P4S3", "space_group": "Pnma", "share_of_atoms": 0.1, "formation_energy_eV_per_atom": -0.169, "structure_is_from": "the Materials Project"}], "energy_above_that_mixture_meV_per_atom": -17}, "measured": ["Measured at an unlisted temperature: a = 6.620 Å, b = 7.406 Å, c = 9.900 Å and β = 92.11° (Manriquez et al., Zeitschrift für Kristallographie - New Crystal Structures 218, 151, 2003; COD 8100356). The relaxed volume is 3.5% larger. In the measured cell, the relaxed fractional coordinates put every atom within 0.07 Å of its measured place.", "The measured optical gap is 2.3 ± 0.1 eV, at room temperature, by diffuse reflectance, on a powder, taken here to be of the form with space group P2_1 (Nguyen et al., Chemical Science, 2022).", "Measured: band gap 2.3 eV (powder, 295 K, UV-vis diffuse reflectance).", "Measured: volume 24.25 Å³/atom (293 K, diffraction)."], "structure": {"cell": {"a": 6.689, "b": 7.558, "c": 9.932, "beta": 92.1}, "sites": [["K", "2a", 0.1976, 0, 0.0026], ["Bi", "2a", 0.2929, 0.7396, 0.4847], ["P", "2a", 0.1873, 0.2886, 0.328], ["P", "2a", 0.2982, 0.511, 0.201], ["S", "2a", 0.0738, 0.7029, 0.7523], ["S", "2a", 0.0905, 0.702, 0.2289], ["S", "2a", 0.155, 0.4019, 0.5153], ["S", "2a", 0.3272, 0.4268, 0.0154], ["S", "2a", 0.4071, 0.0998, 0.3288], ["S", "2a", 0.4489, 0.0887, 0.6903]], "relaxed_in": "r²SCAN", "before_relaxation": {"source": "a measured one from the Crystallography Open Database", "space_group": "P2_1", "cell": {"a": 6.62, "b": 7.406, "c": 9.9, "beta": 92.11}, "sites": [["K", "2a", 0.2017, 0, 0.0016], ["Bi", "2a", 0.294, 0.7503, 0.4801], ["P", "2a", 0.1876, 0.2912, 0.3258], ["P", "2a", 0.2956, 0.5173, 0.2003], ["S", "2a", 0.0749, 0.7032, 0.7542], ["S", "2a", 0.0845, 0.7105, 0.2305], ["S", "2a", 0.1585, 0.4051, 0.5136], ["S", "2a", 0.323, 0.4356, 0.0134], ["S", "2a", 0.4127, 0.1026, 0.3259], ["S", "2a", 0.4479, 0.0993, 0.6929]]}}, "notes_on_the_results": {"notes": ["Through its 7 S, Bi shares edges with 2 P, and corners with 4 Bi and 3 P. Through its 3 S, P1 shares an edge with 1 Bi, and corners with 3 Bi. Through its 3 S, P2 shares an edge with 1 Bi. That count leaves out K.", "The relaxed crystal is itself among the listed phases, one from the Materials Project, and the Materials Project or the COD lists a sample in its space group.", "No moments survive from a start with parallel spins.", "The band gap is indirect, from the zone-boundary point k = (0.5, 0, 0) to a point near k = (0.3, 0, 0.39). The least direct gap lies at the zone-boundary point k = (0.5, 0, 0). Here k is in the reciprocal axes of the conventional cell."]}, "run_times": {"relaxation_and_ground_state": ["r²SCAN single point, 2 runs (20 atoms): 13 s (12 k-points) and 36 s (24 k-points, spin-polarised) on 4 vCPUs (AMD EPYC).", "r²SCAN single point (20 atoms, 80 k-points): 12 s on 16 vCPUs (AMD EPYC).", "r²SCAN relaxation (20 atoms, 24 k-points, 10 steps): 23 s on 16 vCPUs (AMD EPYC).", "r²SCAN single point with band energies, 2 runs (20 atoms, 24 k-points): 17 s (bands at 52 k-points) and 24 s (bands at 71 k-points) on 16 vCPUs (AMD EPYC).", "r²SCAN single point with band energies (20 atoms, 24 k-points, bands at 10 k-points): 25 s on 4 vCPUs (AMD EPYC).", "r²SCAN+SOC single point with band energies, 2 runs (20 atoms, 12 k-points): 22 s (with a search for the band edges over many further k-points) and 36 s (bands at 15 k-points) on 16 vCPUs (AMD EPYC).", "Together these used 41 vCPU-minutes."]}}